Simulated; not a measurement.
{"formula": "Sr5Ca2", "space_group": "C2/c", "property": "plasma frequency and Fermi velocity", "method": {"name": "r²SCAN", "program": "The DFT code and BoltzTraP2 26.3.1", "known_error": "In our tests on 28 metals, its plasma frequencies missed the measured ones by 13% in the median and were mostly too high, most of all in the magnets Fe and FeSn, at 1.7 and 2.6 times the measured."}, "notes": ["BoltzTraP2 interpolated the bands from 3522 irreducible k-points. The sums over the Fermi surface are at 300 K, without spin–orbit coupling. The plasma frequency is Drude's, unscreened. All electrons are taken to have one mean free path λ, which isn't calculated. Correlations that make electrons heavier are left out.", "These are the figures of the magnetic order that is given, and can change much with that order."], "caution": "The crystal's structure or ground state is in some doubt; see the notes after the results.", "values": {"plasma_frequency_eV": 0.8, "rms_fermi_velocity_1e5_m_per_s": 1.77, "resistivity_times_mean_free_path_1e-16_ohm_m2": 155, "lowest_plasma_frequency_eV": 0.6, "highest_plasma_frequency_eV": 1.07, "resistivity_times_mean_free_path_along_best_axis_1e-16_ohm_m2": 90.4, "resistivity_times_mean_free_path_along_worst_axis_1e-16_ohm_m2": 247}, "structure": {"cell": {"a": 18.646, "b": 7.298, "c": 10.847, "beta": 93.87}, "sites": [["Sr", "4e", 0, 0.1733, 0.25], ["Sr", "8f", 0.1384, 0.1701, 0.9629], ["Sr", "8f", 0.215, 0.3368, 0.3229], ["Ca", "8f", 0.0697, 0.3343, 0.6079]], "relaxed_in": "r²SCAN", "starting_structure": "a calculated one from the Alexandria database"}, "ground_state": {"method": "r²SCAN", "program": "dft", "energy_above_hull_meV_per_atom": 9, "magnetic_order": "antiferromagnetic"}, "notes_on_the_results": {"notes": ["The plasma frequency is 1.07 eV at 13° from [101], 0.63 at 16° from [10−1] and 0.60 along b, with a root mean square of 0.80. On their own k-mesh, these sums have 0.41 states per eV and atom at the Fermi level.", "The resistivity times λ is 90.4 × 10⁻¹⁶ Ω m² at 13° from [101], 232 at 17° from [10−1] and 247 along b, with a harmonic mean of 155.", "The remaining notes are on the crystal's structure and ground state.", "Only some starts reach its moments, and DFT often gives such a metal moments that the real one lacks, so this one's may not be real."]}, "run_times": {"this_property": ["r²SCAN single point with band energies, 13 runs (14 atoms, 162 k-points, spin-polarised): from 4.1 min (bands at 146 k-points) to 8.8 min (bands at 880 k-points) on 16 vCPUs (AMD EPYC), summing to 82 min.", "BoltzTraP2, band interpolation and Boltzmann transport, 4 runs (14 atoms, 24 bands): from 4 s (61 irreducible k-points) to 9 s (1,156 irreducible k-points) on 4 vCPUs (AMD EPYC), summing to 21 s.", "BoltzTraP2, band interpolation and Boltzmann transport (14 atoms, 24 bands, 3,522 irreducible k-points): 35 s on 32 vCPUs (Intel Xeon).", "Together these used 22 vCPU-hours."]}}